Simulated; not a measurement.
{"formula": "NiO2", "space_group": "R-3m", "property": "electric field gradients and quadrupole couplings", "method": {"name": "r²SCAN+U+rVV10 (U = 2.4 eV on Ni)", "program": "our DFT code", "known_error": "In our tests on 74 crystals, none a known magnet or with a U, 83 quadrupole couplings lay typically 10% from the measured ones, but small ones can be far off, and in four salts with nearly degenerate d orbitals Fe's Mössbauer splittings were mostly 1.6 to 3 times too large."}, "notes": ["The gradients are for atoms at rest. Vzz is the tensor's principal value of largest size. A coupling is the size of eQVzz/h, for the isotope's tabulated quadrupole moment Q (Stone, IAEA, INDC(NDS)-0833, 2021).", "The gradient at Ni is less sure than the known error says. In our repeats of gradients over 0.3 × 10²¹ V/m² that passed our other checks, our DFT code's and VASP's sizes differed by over a quarter at 17 of 48 sites of Ni and 12 of 44 of Ir, against 4% of all others.", "The remaining notes are on the crystal's structure and ground state.", "In a compound of low-spin Fe, Co or Ni without moments, the gap in r²SCAN+U+rVV10 can be too wide as well as too narrow."], "values": {"sites": {"Ni": {"Vzz_1e21_V_per_m2": -2.0, "asymmetry": 0.0, "isotope": "61Ni", "quadrupole_coupling_size_MHz": 7.83, "highest_NQR_line_MHz": 3.92}, "O": {"Vzz_1e21_V_per_m2": -3.99, "asymmetry": 0.0, "Vzz_axis": "along c", "isotope": "17O", "quadrupole_coupling_size_MHz": 2.47, "highest_NQR_line_MHz": 0.74}}}, "structure": {"cell": {"a": 2.764, "c": 14.424}, "sites": [["Ni", "3a", 0, 0, 0], ["O", "6c", 0, 0, 0.399]], "relaxed_in": "r²SCAN+U+rVV10 (U = 2.4 eV on Ni)", "starting_structure": "a calculated one from the Alexandria database"}, "ground_state": {"method": "r²SCAN+U+rVV10", "program": "our DFT code", "energy_above_hull_meV_per_atom": 173, "magnetic_order": "none"}, "notes_on_the_results": {"notes": ["By Löwdin's projections, O's p orbital along the axis of Vzz holds 1.66 electrons, and the two across it 1.57 each on average. These counts move charge from anions to cations, so they compare only between sites with like neighbours, and to about 0.03 electron. In our tests an imbalance of under 0.2 electron followed the gradient poorly.", "The remaining notes are on the crystal's structure and ground state.", "Another structure of this formula, one from the Materials Project in space group R-3m too but with its atoms arranged differently, lies 17 meV per atom below the crystal."]}, "run_times": {"this_property": ["Our DFT code, r²SCAN+U+rVV10 single point with electric field gradients (3 atoms, 1,323 k-points): 7 s on 4 vCPUs (AMD EPYC).", "Our DFT code, r²SCAN+U+rVV10 single point (3 atoms, 1,323 k-points): 7 s on 4 vCPUs (AMD EPYC).", "Together these used 56 vCPU-seconds."]}}